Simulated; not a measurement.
{"formula": "BaGe7P12", "space_group": "R-3", "property": "infrared spectrum", "method": {"name": "r²SCAN, from the harmonic vibrations at Γ and the Born charges", "program": "dft", "known_error": "In our tests of r²SCAN on 200 measured infrared and Raman lines of 41 crystals, half of the frequencies were within 1.6% and nine in ten within 7%, soft ones worst, but no intensity was compared with a measurement."}, "notes": ["By symmetry, the optical modes are 9Ag + 9Eg, seen in Raman spectra alone; and 10Au + 10Eu, seen in infrared spectra alone.", "Only a few kinds of bond are examined in naming a mode's motion, so it may also stretch others.", "The lines are at their harmonic, transverse frequencies. Stability away from Γ wasn't calculated. Intensities are areas, averaged over directions and for a mole of the formula as it's written. A relative one has the largest as 100, and is null where symmetry forbids the line. Brackets give the direction of the field that is absorbed. Only the main shares of the kinetic energy are given.", "The remaining notes are on the crystal's structure and ground state.", "The gap in r²SCAN is typically 20 to 30% too narrow, by our tests."], "values": {"infrared_active_lines": 20, "strongest_line_cm-1": 350, "its_intensity_km_per_mol": 694, "total_intensity_km_per_mol": 3227, "highest_polar_longitudinal_frequency_cm-1": 438, "lines": [{"frequency_cm-1": 47, "symmetry": "Eu (⊥ c)", "relative_intensity": 14, "raman_active": false, "kinetic_energy": "Ba 85%"}, {"frequency_cm-1": 70, "symmetry": "Au (∥ c)", "relative_intensity": 8, "raman_active": false, "kinetic_energy": "Ba 70%, Ge 24%"}, {"frequency_cm-1": 94, "symmetry": "Au (∥ c)", "relative_intensity": 2, "raman_active": false, "kinetic_energy": "Ge 66%, P 22%"}, {"frequency_cm-1": 97, "symmetry": "Ag", "relative_intensity": null, "raman_active": true, "kinetic_energy": "Ge 57%, P 43%"}, {"frequency_cm-1": 100, "symmetry": "Eu (⊥ c)", "relative_intensity": 2, "raman_active": false, "kinetic_energy": "Ge 77%, P 22%"}, {"frequency_cm-1": 108, "symmetry": "Au (∥ c)", "relative_intensity": 0, "raman_active": false, "kinetic_energy": "Ge 68%, P 29%"}, {"frequency_cm-1": 125, "symmetry": "Eu (⊥ c)", "relative_intensity": 27, "raman_active": false, "kinetic_energy": "Ge 82%, P 18%"}, {"frequency_cm-1": 125, "symmetry": "Eg", "relative_intensity": null, "raman_active": true, "kinetic_energy": "Ge 62%, P 38%"}, {"frequency_cm-1": 137, "symmetry": "Au (∥ c)", "relative_intensity": 9, "raman_active": false, "kinetic_energy": "Ge 54%, P 45%"}, {"frequency_cm-1": 139, "symmetry": "Ag", "relative_intensity": null, "raman_active": true, "kinetic_energy": "Ge 70%, P 30%"}, {"frequency_cm-1": 149, "symmetry": "Eg", "relative_intensity": null, "raman_active": true, "kinetic_energy": "P 58%, Ge 42%"}, {"frequency_cm-1": 160, "symmetry": "Eu (⊥ c)", "relative_intensity": 16, "raman_active": false, "kinetic_energy": "Ge 58%, P 41%"}, {"frequency_cm-1": 176, "symmetry": "Ag", "relative_intensity": null, "raman_active": true, "kinetic_energy": "P 86%"}, {"frequency_cm-1": 178, "symmetry": "Eg", "relative_intensity": null, "raman_active": true, "kinetic_energy": "P 72%, Ge 28%"}, {"frequency_cm-1": 189, "symmetry": "Au (∥ c)", "relative_intensity": 21, "raman_active": false, "kinetic_energy": "P 64%, Ge 35%"}, {"frequency_cm-1": 192, "symmetry": "Eu (⊥ c)", "relative_intensity": 80, "raman_active": false, "kinetic_energy": "P 60%, Ge 39%"}, {"frequency_cm-1": 222, "symmetry": "Eu (⊥ c)", "relative_intensity": 27, "raman_active": false, "kinetic_energy": "P 83%, Ge 17%", "motion": "stretches Ge–P"}, {"frequency_cm-1": 231, "symmetry": "Eg", "relative_intensity": null, "raman_active": true, "kinetic_energy": "P 88%"}, {"frequency_cm-1": 243, "symmetry": "Ag", "relative_intensity": null, "raman_active": true, "kinetic_energy": "P 98%", "motion": "stretches Ge–P"}, {"frequency_cm-1": 252, "symmetry": "Eg", "relative_intensity": null, "raman_active": true, "kinetic_energy": "Ge 73%, P 27%"}, {"frequency_cm-1": 252, "symmetry": "Au (∥ c)", "relative_intensity": 67, "raman_active": false, "kinetic_energy": "P 59%, Ge 41%", "motion": "stretches Ge–P"}, {"frequency_cm-1": 260, "symmetry": "Ag", "relative_intensity": null, "raman_active": true, "kinetic_energy": "Ge 77%, P 23%"}, {"frequency_cm-1": 317, "symmetry": "Au (∥ c)", "relative_intensity": 19, "raman_active": false, "kinetic_energy": "P 87%", "motion": "stretches Ge–P"}, {"frequency_cm-1": 326, "symmetry": "Eu (⊥ c)", "relative_intensity": 6, "raman_active": false, "kinetic_energy": "P 82%, Ge 18%", "motion": "stretches Ge–P"}, {"frequency_cm-1": 328, "symmetry": "Ag", "relative_intensity": null, "raman_active": true, "kinetic_energy": "P 76%, Ge 24%", "motion": "stretches Ge–P"}, {"frequency_cm-1": 331, "symmetry": "Eg", "relative_intensity": null, "raman_active": true, "kinetic_energy": "P 74%, Ge 26%", "motion": "stretches Ge–P"}, {"frequency_cm-1": 350, "symmetry": "Eu (⊥ c)", "relative_intensity": 100, "raman_active": false, "kinetic_energy": "P 77%, Ge 23%", "motion": "stretches Ge–P"}, {"frequency_cm-1": 362, "symmetry": "Eg", "relative_intensity": null, "raman_active": true, "kinetic_energy": "P 68%, Ge 32%", "motion": "stretches Ge–P"}, {"frequency_cm-1": 362, "symmetry": "Ag", "relative_intensity": null, "raman_active": true, "kinetic_energy": "P 72%, Ge 28%", "motion": "stretches Ge–P"}, {"frequency_cm-1": 367, "symmetry": "Au (∥ c)", "relative_intensity": 16, "raman_active": false, "kinetic_energy": "P 71%, Ge 29%", "motion": "stretches Ge–P"}, {"frequency_cm-1": 385, "symmetry": "Ag", "relative_intensity": null, "raman_active": true, "kinetic_energy": "P 73%, Ge 27%", "motion": "stretches Ge–P"}, {"frequency_cm-1": 387, "symmetry": "Eu (⊥ c)", "relative_intensity": 37, "raman_active": false, "kinetic_energy": "P 76%, Ge 24%", "motion": "stretches Ge–P"}, {"frequency_cm-1": 390, "symmetry": "Au (∥ c)", "relative_intensity": 5, "raman_active": false, "kinetic_energy": "P 80%, Ge 20%", "motion": "stretches Ge–P"}, {"frequency_cm-1": 397, "symmetry": "Eg", "relative_intensity": null, "raman_active": true, "kinetic_energy": "P 75%, Ge 25%", "motion": "stretches Ge–P"}, {"frequency_cm-1": 435, "symmetry": "Eu (⊥ c)", "relative_intensity": 9, "raman_active": false, "kinetic_energy": "P 99%", "motion": "stretches P–P"}, {"frequency_cm-1": 438, "symmetry": "Au (∥ c)", "relative_intensity": 0, "raman_active": false, "kinetic_energy": "P 99%", "motion": "stretches P–P"}, {"frequency_cm-1": 439, "symmetry": "Ag", "relative_intensity": null, "raman_active": true, "kinetic_energy": "P 100%", "motion": "stretches P–P"}, {"frequency_cm-1": 441, "symmetry": "Eg", "relative_intensity": null, "raman_active": true, "kinetic_energy": "P 100%", "motion": "stretches P–P"}]}, "structure": {"cell": {"a": 12.728, "c": 9.342}, "sites": [["Ba", "3a", 0, 0, 0], ["Ge", "3b", 0, 0, 0.5], ["Ge", "18f", 0.0296, 0.4284, 0.0461], ["P", "18f", 0.0047, 0.5701, 0.7062], ["P", "18f", 0.067, 0.8945, 0.6815]], "relaxed_in": "r²SCAN", "starting_structure": "a calculated one from the Open Quantum Materials Database"}, "ground_state": {"method": "r²SCAN", "program": "dft", "energy_above_hull_meV_per_atom": 0, "magnetic_order": "none"}, "notes_on_the_results": {"notes": ["The Born charges, as means over directions and each element's atoms, are 3.35 for Ba, 1.64 for Ge and −1.23 for P. A line's dipole needn't follow from the mean Born charges, since their principal values run from 0.76 to 3.86 for Ge and from −1.70 to −0.56 for P."]}, "run_times": {"this_property": ["r²SCAN DFPT Γ-point phonons, permittivity and Born charges with their ground state (20 atoms, 4×4×4 k-mesh, further k-points of its own for the field's response): 89 s on 16 vCPUs (AMD EPYC)."]}}